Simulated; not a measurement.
{"formula": "Ba2HoSbO6", "space_group": "Fm-3m", "property": "large polarons", "method": {"name": "r²SCAN, by Fröhlich's model and Feynman's solution of it, from the band masses, the Born charges and the vibrations at Γ", "program": "our DFT code", "known_error": "In our tests on six simple semiconductors and halides, the electrons' coupling lay within 20% of the value that follows from measurements in five (listed by Devreese, arXiv:cond-mat/0004497) and was half of it in CuCl (whose measured phonon we took from memory), and holes, edges of d or f bands and compounds of Pb, Bi or Po weren't tested; none of those tests used our PAW files with 4f in the core."}, "notes": ["Spin–orbit coupling is left out. Where an edge is made of the levels of Sb, other than s levels, it can change that carrier's mass severalfold, and the other values change with the mass.", "With 4f held in the core, the band edges are those of the other electrons, and the real crystal may have a 4f level between them.", "Masses are in electron masses, at the polar phonons' energy from each band edge, and α is the Fröhlich coupling. The model leaves out short-range forces, which can trap a carrier whatever its α.", "The remaining notes are on the crystal's structure and ground state.", "Ho is calculated as trivalent, with its 4f electrons held in the core, so their moment and levels are left out. Its PAW file is pslibrary's, regenerated with an added f projector that was set by agreement with VASP.", "The gap in r²SCAN is usually too narrow, but the 4f levels that are left out, above all Pr's and Tb's, can really lie inside a wide gap, and make the real one narrower still.", "The ground state's values with spin–orbit coupling are our DFT code's without it, plus the changes that VASP finds in r²SCAN, since our DFT code can't add it with our PAW files that hold 4f electrons in the core."], "caution": "Some of these results are doubtful; see the notes after them.", "values": {"electron_frohlich_coupling": 2.08, "electron_polaron_binding_meV": 119, "electron_polaron_mass_m_e": 0.59, "hole_frohlich_coupling": 4.71, "hole_polaron_binding_meV": 280, "hole_polaron_mass_m_e": 8.0, "mean_longitudinal_polar_phonon_meV": 56}, "structure": {"cell": {"a": 8.412}, "sites": [["Ba", "8c", 0.25, 0.25, 0.25], ["Ho", "4a", 0, 0, 0], ["Sb", "4b", 0.5, 0.5, 0.5], ["O", "24e", 0.2632, 0, 0]], "relaxed_in": "r²SCAN", "starting_structure": "a calculated one from the Materials Project"}, "ground_state": {"method": "r²SCAN", "program": "our DFT code", "energy_above_hull_meV_per_atom": 0, "magnetic_order_without_4f_moments": "none"}, "notes_on_the_results": {"notes": ["ε∞ is 3.97 and ε₀ is 21.1, and 1/ε∞ − 1/ε₀, as a mean over directions, is 0.204. The longitudinal polar modes that screen most lie between 30 and 88 meV.", "Electrons, at Γ: the conductivity mass is 0.40, and α uses ⟨√m⟩² = 0.40. Summed over the polar modes, α is 2.08, and with a mean phonon of 56 meV the length √(ħ/2mω) is 13.1 Å. The polaron is bound by 119 meV, and its mass is 0.59.", "Holes, at Γ: the conductivity mass is 2.0, and α uses ⟨√m⟩² = 2.0, over 3 bands. Summed over the polar modes, α is 4.71, and with a mean phonon of 56 meV the length √(ħ/2mω) is 5.8 Å. The polaron is bound by 280 meV, and its mass is 8.0. The bands' mixing, which is left out, would make the polaron heavier. By direction and band, the masses run from about 0.97 to 16 or more, so one mass stands for them only roughly. So heavy a carrier, with so short a length, may really be a small polaron, which this model doesn't describe."]}, "run_times": {"this_property": ["Our DFT code, r²SCAN DFPT Γ-point phonons, permittivity and Born charges with their ground state (10 atoms, 4×4×4 k-mesh, 4×4×4 k-mesh for the field's response in a reduced basis, 8×8×8 k-mesh for the sum of the electric susceptibility): 5.2 min on 4 vCPUs (Intel Xeon).", "Our DFT code, r²SCAN single point with band energies (10 atoms, 4×4×4 k-mesh, bands at 49 k-points): 12 s on 4 vCPUs (Intel Xeon).", "Together these used 22 vCPU-minutes."]}}